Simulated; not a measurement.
{"formula": "V6W2Al", "space_group": "C2/m", "property": "magnetic ground state among collinear orders", "method": {"name": "r²SCAN", "program": "dft", "known_error": "On metals of V to Ni other than oxides and halides in our tests, it told rightly whether a magnet has a net moment or is an antiferromagnet in 82 of 96, made strong magnets' net moments 14% too large on average, and gave moments to 13 of 22 that have no magnetic order. Its competing phases and elements may have used any of our builds. Put on one zero, their energies agreed within 0.13 meV per atom in nine of ten, but about one magnetic run in fifty ended in another state."}, "notes": ["The moments are spins alone, and a site's is that within a sphere whose radius is about 0.4 of its atom's shortest bond.", "A label such as V1 counts that element's sites, in the structure's order.", "The values with spin–orbit coupling rest on a further run, with no atom moved and the spins started along c. All the others leave it out.", "Plain r²SCAN's moments in the antiferromagnetic metals that we tested were about right where the measured ones are large, but 1 to 2 μB too high where those are about 2 μB or less. Plain r²SCAN also gives moments, small or large, to many metals that have no magnetic order."], "values": {"magnetic_order": "antiferromagnetic", "kind_of_order_is_decided_in_this_method": false, "net_moment_μB_per_formula_unit": 0.0, "site_moments_μB": {"V1": [0.32, -0.32], "V2": [0.04, -0.04], "V3": [0.27, -0.27]}, "with_spin_orbit": {"sizes_of_spin_moments_μB": {"V": {"from": 0.02, "to": 0.19}}}, "without_it_on_the_same_k_points": {"sizes_of_spin_moments_μB": {"V": {"from": 0.02, "to": 0.21}}}}, "structure": {"cell": {"a": 12.439, "b": 4.333, "c": 5.015, "beta": 110.42}, "sites": [["V", "4i", 0.2264, 0, 0.1127], ["V", "4i", 0.337, 0, 0.6727], ["V", "4i", 0.4422, 0, 0.2322], ["W", "4i", 0.1144, 0, 0.564], ["Al", "2a", 0, 0, 0]], "relaxed_in": "r²SCAN", "starting_structure": "a calculated one from the Alexandria database"}, "ground_state": {"method": "r²SCAN", "program": "dft", "energy_above_hull_meV_per_atom": 93}, "notes_on_the_results": {"notes": ["The magnetic order is undecided, since the lowest states are too close to rank with confidence. The values are for one of them. Spins are parallel out to 2.54 Å, and opposed in all of the V3–V3 pairs at 2.57 Å and in all of the V1–V1 pairs at 2.60 Å. The spins form alternating (001) layers, 1.6 to 3.1 Å apart. DFT often gives a metal weak moments that the real one lacks, so this one's may not be real.", "This is the lowest state found from ten collinear starts. With the full k-points, and relaxed only where that promised a gain, this state lies 0.3 meV per magnetic atom below the state without moments. Relaxing this order promised next to no gain, so its structure is the one to which the parallel start relaxed. The atoms that count as magnetic here are 2/3 of the V."]}}